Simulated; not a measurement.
{"formula": "Ca5Si2N6", "space_group": "C2/c", "property": "elastic stiffness", "method": {"name": "r²SCAN, from the stresses under strains of about 1% with the atoms relaxed, at 0 K", "program": "dft", "known_error": "In our tests of r²SCAN on semiconductors and insulators without moments, the bulk modulus was typically 6% from the measured one (167 crystals), and the shear modulus 4%, mostly too high (57)."}, "notes": ["The constants are the independent ones, in Voigt's notation, with x along a and y in the plane of a and b.", "The first three moduli are a polycrystal's, as Hill's means of Reuss's and Voigt's bounds, and they give the sound speeds and the Debye temperature. The hydrostatic bulk modulus is a single crystal's, in the limit of zero pressure. The minimum conductivity is Cahill's estimate of what vibrations alone would carry in the same solid fully disordered, at high temperature, and isn't the crystal's.", "An elastically stable crystal can still have unstable vibrations.", "The remaining notes are on the crystal's structure and ground state.", "The gap in r²SCAN is typically 20 to 30% too narrow, by our tests."], "structure": {"cell": {"a": 9.788, "b": 6.029, "c": 12.696, "beta": 100.23}, "sites": [["Ca", "4e", 0, 0.119, 0.25], ["Ca", "8f", 0.0646, 0.2399, 0.9989], ["Ca", "8f", 0.1534, 0.4142, 0.7163], ["Si", "8f", 0.2233, 0.37, 0.4241], ["N", "8f", 0.0584, 0.4566, 0.3727], ["N", "8f", 0.1511, 0.0419, 0.6478], ["N", "8f", 0.2242, 0.0689, 0.4376]], "relaxed_in": "r²SCAN", "starting_structure": "a calculated one from the Materials Project"}, "values": {"bulk_modulus_GPa": 105, "shear_modulus_GPa": 52.4, "young_modulus_GPa": 135, "poisson_ratio": 0.29, "elastically_stable": true, "elastic_constants_GPa": {"C11": 196, "C12": 86.7, "C13": 42.9, "C22": 131, "C23": 82.9, "C33": 206, "C44": 57.2, "C55": 62.9, "C66": 59.2, "C15": -7.7, "C25": 0.5, "C35": -28.3, "C46": -11.0}, "density_g_per_cm3": 3.07, "hydrostatic_bulk_modulus_GPa": 104, "bulk_modulus_bounds_GPa": [104, 106], "shear_modulus_bounds_GPa": [47.6, 57.2], "universal_anisotropy_index": 1.0, "bulk_over_shear_modulus": 2.01, "young_moduli_along_x_y_z_GPa": [136, 68.9, 139], "linear_compressibilities_along_x_y_z_per_TPa": [2.77, 3.97, 2.9], "longitudinal_sound_speed_km_per_s": 7.55, "transverse_sound_speed_km_per_s": 4.13, "mean_sound_speed_km_per_s": 4.61, "debye_temperature_K": 567, "minimum_lattice_thermal_conductivity_W_per_m_K": 1.5}, "ground_state": {"method": "r²SCAN", "program": "dft", "energy_above_hull_meV_per_atom": 0, "magnetic_order": "none"}, "run_times": {"this_property": ["r²SCAN relaxation in a fixed cell for the elastic constants, 9 runs (26 atoms, 50 k-points): from 9 s (1 step) to 24 s (5 steps) on 16 vCPUs (AMD EPYC), summing to 2.7 min."]}}